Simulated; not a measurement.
{"formula": "Zr3C2N", "space_group": "I4/mmm", "property": "relaxed structure and formation energy", "method": {"name": "r²SCAN", "program": "dft", "known_error": "On alloys and other crystals with few anions or none in our tests, it missed measured formation enthalpies by 0.05 eV per atom and volumes by 1.5% on average. Its competing phases and elements may have used one too. Put on one zero, their energies agreed within 0.13 meV per atom in nine of ten, but about one magnetic run in fifty ended in another state."}, "notes": ["A learned potential took the relaxation's first steps, and DFT finished it. No distortion of lower symmetry was looked for, except any that an order of spins or orbitals brings, so the crystal may be unstable against one.", "The hull is built from a list of measured and predicted phases of these elements, in the same method. Most of those were relaxed by a learned potential and then loosely by DFT, which in a few left the potential's cell as it was.", "In our tests the cohesive energies of 22 transition metals missed by 0.4 eV per atom on average, and a compound carries its elements' errors in proportion.", "The states at the Fermi level are averaged over about 0.1 eV.", "A label such as Zr1 counts that element's sites, in the structure's order.", "The formation energy is relative to ω-Zr (lower in r²SCAN than its usual form), graphite and N₂ molecules."], "structure": {"cell": {"a": 3.302, "c": 14.016}, "sites": [["Zr", "2a", 0, 0, 0], ["Zr", "4e", 0, 0, 0.3332], ["C", "4e", 0, 0, 0.1651], ["N", "2b", 0, 0, 0.5]], "relaxed_in": "r²SCAN", "before_relaxation": {"source": "a calculated one from the Alexandria database", "space_group": "I4/mmm", "cell": {"a": 3.314, "c": 14.085}, "sites": [["Zr", "2a", 0, 0, 0], ["Zr", "4e", 0, 0, 0.3333], ["C", "4e", 0, 0, 0.1654], ["N", "2b", 0, 0, 0.5]]}}, "values": {"formation_energy_eV_per_atom": -1.358, "energy_above_hull_meV_per_atom": 13, "cohesive_energy_eV_per_atom": 7.54, "band_gap_eV": 0.0, "states_at_fermi_level_per_eV_per_atom": 0.2, "unenhanced_sommerfeld_coefficient_mJ_per_K2_per_mol_of_atoms": 0.48, "density_g_per_cm3": 6.77, "volume_Å3_per_atom": 12.74, "magnetic_order": "none", "dimensions_of_bonding": 3, "is_polar": false, "nearest_neighbours_Å": {"Zr–C": 2.31, "Zr–N": 2.34}, "neighbours": {"Zr1": "2 C at 2.31 Å, 4 N at 2.34 Å and 12 Zr at 3.30 Å [ZrC₂N₄ octahedron]", "Zr2": "5 C (4 at 2.34 and 1 at 2.36 Å), 1 N at 2.34 Å and 12 Zr at 3.30 Å [ZrC₅N octahedron]", "C": "6 Zr (1 at 2.31, 4 at 2.34 and 1 at 2.36 Å)", "N": "6 Zr at 2.34 Å"}, "lowest_mixture_of_other_formulas": [{"formula": "Zr4C3N", "space_group": "Pm-3m", "share_of_atoms": 0.667, "formation_energy_eV_per_atom": -1.285, "structure_is_from": "our own calculations"}, {"formula": "Zr2CN", "space_group": "I4_1/amd", "share_of_atoms": 0.333, "formation_energy_eV_per_atom": -1.534, "structure_is_from": "our own calculations"}], "energy_above_that_mixture_meV_per_atom": 10}, "notes_on_the_results": {"notes": ["Through its 2 C and 4 N, Zr1 shares edges with 12 Zr, and corners with 6 Zr (Zr–N/C–Zr 180°). Through its 5 C and 1 N, Zr2 shares edges with 12 Zr, and corners with 6 Zr (Zr–C/N–Zr 179 to 180°).", "The crystal lies 13 meV per atom above another structure of this formula, one from OQMD in space group C2/c. That structure has a formation energy of −1.371 eV per atom and 12.7 Å³ per atom, and is listed with 12 atoms in its primitive cell. On its own mesh of k-points, that structure's gap is zero in r²SCAN.", "No lower state came from starting with parallel spins."]}, "run_times": {"relaxation_and_ground_state": ["The learned potential PET-MAD, first guess at the structure, which DFT may not use (6 atoms): 12 s on 4 vCPUs (Intel Xeon).", "r²SCAN single point, 5 runs (6 atoms): from 6 s (512 k-points, light settings) to 8 s (512 k-points, spin-polarised, light settings) on 4 vCPUs (AMD EPYC), summing to 38 s.", "r²SCAN relaxation (6 atoms, 512 k-points, 5 steps): 10 s on 4 vCPUs (AMD EPYC).", "r²SCAN relaxation (6 atoms, 1,125 k-points, 4 steps): 8 s on 16 vCPUs (AMD EPYC).", "r²SCAN single point with band energies (6 atoms, 576 k-points, bands at 255 k-points): 10 s on 4 vCPUs (AMD EPYC).", "Together these used 6.8 vCPU-minutes."]}}